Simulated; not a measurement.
{"formula": "Cu3NbSe4", "space_group": "P-43m", "property": "cell", "units": {"volume": "Å³ per atom", "a": "Å"}, "notes": ["A calculated cell leaves out zero-point and thermal expansion, unless its method names them.", "The starting structure is a calculated one from the Materials Project, with 8 atoms in the primitive cell.", "A method without structure_from relaxed the crystal itself. Its time sums all of its runs on this crystal, with any search of magnetic orders. A method with structure_from starts from that ground state, whose runs its time leaves out, and so does one with relaxed_again_from, which then relaxes the crystal by its own method. Runs on elements and free atoms, which many crystals share, are mostly left out too. Machines differ, so like runs' times can differ severalfold. K-points are counted before symmetry."], "calculated": {"the local density approximation": [{"method": "LDA", "program": "our DFT code", "values": {"volume": 20.92, "a": 5.511}, "vCPU_hours": 0.04, "longest_run": "Our DFT code, LDA single point with band energies (8 atoms, 54 k-points, bands at 36 k-points): 10 s on 4 vCPUs (AMD EPYC)"}], "GGAs": [{"method": "AM05", "program": "VASP 6.6.1", "values": {"volume": 22.24, "a": 5.624}}, {"method": "BLYP", "program": "our DFT code", "values": {"volume": 25.54, "a": 5.89}, "vCPU_hours": 0.041, "longest_run": "Our DFT code, BLYP relaxation (8 atoms, 54 k-points, 5 steps): 9 s on 4 vCPUs (AMD EPYC)"}, {"method": "PBE", "program": "VASP 6.6.1", "values": {"volume": 23.47, "a": 5.726}}, {"method": "PBE", "program": "our DFT code", "values": {"volume": 23.43, "a": 5.723}, "vCPU_hours": 0.059, "longest_run": "Our DFT code, PBE single point with band energies (8 atoms, 54 k-points, bands at 36 k-points): 11 s on 4 vCPUs (AMD EPYC)"}, {"method": "PBEsol", "program": "our DFT code", "values": {"volume": 21.83, "a": 5.59}, "vCPU_hours": 0.044, "longest_run": "Our DFT code, PBEsol single point with band energies (8 atoms, 54 k-points, bands at 36 k-points): 11 s on 4 vCPUs (AMD EPYC)"}, {"method": "PBEsol", "program": "VASP 6.6.1", "values": {"volume": 21.85, "a": 5.591}}, {"method": "revPBE", "program": "our DFT code", "values": {"volume": 24.44, "a": 5.804}, "vCPU_hours": 0.038, "longest_run": "Our DFT code, revPBE relaxation (8 atoms, 54 k-points, 5 steps): 8 s on 4 vCPUs (AMD EPYC)"}, {"method": "RPBE", "program": "our DFT code", "values": {"volume": 24.79, "a": 5.832}, "vCPU_hours": 0.043, "longest_run": "Our DFT code, RPBE relaxation (8 atoms, 54 k-points, 5 steps): 10 s on 4 vCPUs (AMD EPYC)"}], "GGAs with dispersion forces": [{"method": "BEEF-vdW", "program": "VASP 6.6.1", "values": {"volume": 24.04, "a": 5.772}}, {"method": "optB86b-vdW", "program": "VASP 6.6.1", "values": {"volume": 22.29, "a": 5.629}}, {"method": "optB88-vdW", "program": "VASP 6.6.1", "values": {"volume": 22.91, "a": 5.68}}, {"method": "PBE+D3", "program": "our DFT code", "values": {"volume": 21.67, "a": 5.576}, "vCPU_hours": 0.046, "longest_run": "Our DFT code, PBE+D3 single point with band energies (8 atoms, 54 k-points, bands at 36 k-points): 11 s on 4 vCPUs (AMD EPYC)"}, {"method": "rev-vdW-DF2", "program": "VASP 6.6.1", "values": {"volume": 22.44, "a": 5.641}}, {"method": "revPBE+D3", "program": "our DFT code", "values": {"volume": 20.87, "a": 5.506}, "vCPU_hours": 0.049, "longest_run": "Our DFT code, revPBE+D3 relaxation (8 atoms, 54 k-points, 5 steps): 11 s on 4 vCPUs (AMD EPYC)"}, {"method": "rVV10", "program": "VASP 6.6.1", "values": {"volume": 23.19, "a": 5.704}}, {"method": "vdW-DF-cx", "program": "VASP 6.6.1", "values": {"volume": 21.97, "a": 5.601}}, {"method": "vdW-DF2", "program": "VASP 6.6.1", "values": {"volume": 25.58, "a": 5.893}}, {"method": "vdW-DF3-opt2", "program": "VASP 6.6.1", "values": {"volume": 22.24, "a": 5.624}}], "meta-GGAs": [{"method": "LAK", "program": "VASP 6.6.1", "values": {"volume": 24.04, "a": 5.772}}, {"method": "MS2", "program": "VASP 6.6.1", "values": {"volume": 22.14, "a": 5.616}}, {"method": "OFR2", "program": "VASP 6.6.1", "values": {"volume": 21.96, "a": 5.601}}, {"method": "revTPSS", "program": "VASP 6.6.1", "values": {"volume": 22.09, "a": 5.612}}, {"method": "r²SCAN", "program": "our DFT code", "values": {"volume": 22.7, "a": 5.663}, "vCPU_hours": 0.059, "longest_run": "Our DFT code, r²SCAN single point (8 atoms, 54 k-points, spin-polarised): 18 s on 4 vCPUs (Intel Xeon Platinum 8259CL)"}, {"method": "r²SCAN", "program": "VASP 6.6.1", "values": {"volume": 22.66, "a": 5.659}}, {"method": "r²SCAN", "program": "ABINIT 10.8.3", "values": {"volume": 22.72, "a": 5.664}}, {"method": "r²SCAN+D3", "program": "our DFT code", "values": {"volume": 21.97, "a": 5.602}, "vCPU_hours": 0.061, "longest_run": "Our DFT code, r²SCAN+D3 single point with band energies (8 atoms, 54 k-points, bands at 36 k-points): 12 s on 4 vCPUs (AMD EPYC)"}, {"method": "r²SCAN+D4", "program": "our DFT code", "values": {"volume": 22.23, "a": 5.623}, "vCPU_hours": 0.059, "longest_run": "Our DFT code, r²SCAN+D4 single point with band energies (8 atoms, 54 k-points, bands at 36 k-points): 13 s on 4 vCPUs (AMD EPYC)"}, {"method": "r²SCAN+rVV10", "program": "our DFT code", "values": {"volume": 22.09, "a": 5.612}, "vCPU_hours": 0.052, "longest_run": "Our DFT code, r²SCAN+rVV10 single point with band energies (8 atoms, 54 k-points, bands at 36 k-points): 12 s on 4 vCPUs (Intel Xeon Platinum 8488C)"}, {"method": "r²SCAN-L", "program": "VASP 6.6.1", "values": {"volume": 22.85, "a": 5.676}}, {"method": "SCAN", "program": "VASP 6.6.1", "values": {"volume": 22.33, "a": 5.632}}], "hybrid functionals": [{"method": "B3LYP", "program": "our DFT code", "values": {"volume": 25.33, "a": 5.874}, "vCPU_hours": 0.29, "longest_run": "Our DFT code, B3LYP relaxation (8 atoms, 32 k-points, 5 steps): 29 s on 16 vCPUs (AMD EPYC)"}, {"method": "HSE06", "program": "our DFT code", "values": {"volume": 23.65, "a": 5.741}, "vCPU_hours": 0.29, "longest_run": "Our DFT code, HSE06 single point with band energies (8 atoms, 54 k-points, bands at 3 k-points): 23 s on 16 vCPUs (AMD EPYC)"}, {"method": "HSE06+D3", "program": "our DFT code", "values": {"volume": 21.47, "a": 5.559}, "vCPU_hours": 0.33, "longest_run": "Our DFT code, HSE06+D3 relaxation (8 atoms, 32 k-points, 5 steps): 33 s on 16 vCPUs (AMD EPYC)"}, {"method": "HSEsol", "program": "our DFT code", "values": {"volume": 22.43, "a": 5.64}, "vCPU_hours": 0.65, "longest_run": "Our DFT code, HSEsol relaxation (8 atoms, 32 k-points, 4 steps): 85 s on 16 vCPUs (AMD EPYC)"}, {"method": "PBE0", "program": "our DFT code", "values": {"volume": 23.57, "a": 5.734}, "vCPU_hours": 0.42, "longest_run": "Our DFT code, PBE0 single point with band energies (8 atoms, 54 k-points, bands at 3 k-points): 37 s on 16 vCPUs (AMD EPYC)"}, {"method": "r²SCAN0", "program": "our DFT code", "values": {"volume": 23.17, "a": 5.702}, "vCPU_hours": 0.32, "longest_run": "Our DFT code, r²SCAN0 single point with band energies (8 atoms, 54 k-points, bands at 3 k-points): 29 s on 16 vCPUs (AMD EPYC)"}, {"method": "r²SCANh", "program": "our DFT code", "values": {"volume": 22.83, "a": 5.673}, "vCPU_hours": 0.32, "longest_run": "Our DFT code, r²SCANh single point with band energies (8 atoms, 54 k-points, bands at 3 k-points): 27 s on 16 vCPUs (AMD EPYC)"}]}}